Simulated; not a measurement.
{"formula": "Cu3NbTe3Se", "space_group": "R3m", "property": "spin–orbit splittings at the band edges", "method": {"name": "r²SCAN with spin–orbit coupling", "program": "dft", "known_error": "In our tests on 11 semiconductors with no atom heavier than tellurium, r²SCAN's split-off energies were typically 5% under the measured ones (in Carrier and Wei, arXiv:cond-mat/0403409), while its gaps are usually too narrow, and its spin splittings have had only one test against measurement (Sakano et al., arXiv:1205.3005)."}, "notes": ["The bands, and so the gap, were made self-consistent with spin–orbit coupling, with no atom moved.", "Coordinates of k are in the reciprocal axes of the conventional cell.", "The remaining notes are on the crystal's structure and ground state.", "r²SCAN+rVV10 puts Cu's and Ag's filled d levels too high, so such a compound's gap is typically 0.6 to 1.1 eV too narrow, and can close."], "values": {"r²SCAN_gap_without_the_coupling_eV": 1.04, "r²SCAN_gap_with_the_coupling_eV": 0.99, "valence_top_at": "near k = (0.01, 0, 1.5)", "conduction_bottom_at": "zone-boundary point k = (0.5, 0, 0.5)", "valence_spin_splitting_meV": 6, "valence_spin_splitting_coefficient_α_eV_Å": 0.28, "conduction_spin_splitting_meV": 0, "conduction_spin_splitting_coefficient_α_eV_Å": 0.1}, "structure": {"cell": {"a": 8.211, "c": 10.215}, "sites": [["Cu", "9b", 0.1641, 0.8359, 0], ["Nb", "3a", 0, 0, 0.1675], ["Te", "9b", 0.1757, 0.8243, 0.2538], ["Se", "3a", 0, 0, 0.9278]], "relaxed_in": "r²SCAN+rVV10", "starting_structure": "a calculated one from the Open Quantum Materials Database"}, "ground_state": {"method": "r²SCAN+rVV10", "program": "dft", "energy_above_hull_meV_per_atom": 2, "magnetic_order": "none"}, "notes_on_the_results": {"notes": ["Without the coupling, the valence edge at the zone-boundary point k = (0, 0, 1.5) has three levels within 187 meV. With it, the second pair of levels there lies 198 meV lower than the first, and the third 328 meV lower. The closest fit to one threefold level has a split-off energy of 183 meV. That doesn't count as a value, since the fit misses one of the levels by 23 meV.", "Without the coupling, the conduction edge isn't a threefold level that lies clear of the other bands, so it gets no split-off energy.", "Spins at the valence edge: the band's two branches lie 6.1 meV apart. The edge lies 0.011 Å⁻¹ from the zone-boundary point k = (0, 0, 1.5), where time reversal makes them meet, and 1.7 meV higher than the band there. Near that point they part by 2αk, with a linear coefficient α of 0.28 eV Å across [0 0 1] and next to nothing along it. The spins circle round the point at right angles to k, in Rashba's pattern. Their component along any one axis makes up at most 50% of their squared length, with each direction of k weighted by its splitting squared. Rashba's pattern makes up 100% of the spins' squared length, with the same weights.", "Spins at the conduction edge: the band's two branches lie within 1 meV of each other. Near the zone-boundary point k = (0.5, 0, 0.5) they part by 2αk, with a linear coefficient α of 0.10 eV Å along [0 1 0], 0.08 roughly along [3 1 −1], and next to nothing at right angles to both. The spins turn the opposite way to k as k goes round the point, in Dresselhaus's pattern. Their component along any one axis makes up at most 62% of their squared length, with each direction of k weighted by its splitting squared. The points that are equivalent to it, or nearly, have other axes, and over them all the share is 46%. Rashba's pattern makes up 13% of the spins' squared length, with the same weights."]}, "run_times": {"this_property": ["r²SCAN single point, 2 runs (8 atoms): 9 s (54 k-points) and 14 s (200 k-points) on 4 vCPUs (AMD EPYC).", "r²SCAN single point with band energies, 2 runs (8 atoms, 54 k-points): 10 s (bands at 21 k-points) and 15 s (bands at 36 k-points) on 4 vCPUs (AMD EPYC).", "r²SCAN+SOC single point with band energies (8 atoms, 54 k-points, with a search for the band edges over many further k-points): 22 s on 16 vCPUs (AMD EPYC).", "Together these used 9.1 vCPU-minutes."]}}